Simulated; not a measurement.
{"formula": "CdSiAs2", "space_group": "I-42d", "property": "surface energy and band edges", "of": {"face": "(1 0 1)", "terminations": ["As, with Cd at 0.65 Å beneath it as cut", "Cd, with As at 0.86 Å beneath it as cut"]}, "method": {"name": "r²SCAN on a slab", "program": "dft"}, "notes": ["The cut breaks 8.2 Cd–As (2.65 Å) and 2.7 Si–As (2.37 Å) bonds per nm², for the two new faces together.", "The slab's two sides differ, so its energy and stress are their means, and any pair of numbers is in the order of the terminations.", "The slab is bare and stoichiometric. A learned potential (PET-OMat) chose its cut."], "caution": "Some of these results are doubtful; see the notes after them.", "structure": {"cell": {"a": 5.918, "c": 10.934}, "sites": [["Cd", "4a", 0, 0, 0], ["Si", "4b", 0, 0, 0.5], ["As", "8d", 0.2905, 0.25, 0.125]], "relaxed_in": "r²SCAN", "starting_structure": "a calculated one from the Materials Project", "slab": {"atoms": 32, "thickness_A": 20.8, "surface_cell": {"a": 5.92, "b": 6.88, "gamma": 115.5}}}, "values": {"mean_surface_energy_J_per_m2": null, "ionisation_energy_eV": null, "electron_affinity_eV": null}, "ground_state": {"method": "r²SCAN", "program": "dft", "energy_above_hull_meV_per_atom": 0, "magnetic_order": "none"}, "notes_on_the_results": {"notes": ["As cut, the slab has an electric field inside, from a polar cut or from charge that passes between its sides, and it wasn't relaxed. Another termination of this face needn't have one. Such a field tilts a slab's levels, and makes its energy depend on its thickness. So its figures are unreliable, and none is given as a value.", "The remaining notes are on the crystal's structure and ground state.", "At its size, the gap in r²SCAN is typically 20 to 40% too narrow, by our tests, and can be under half the real one."], "on_the_method": {"known_error": "None applies, since it gives no value."}}, "run_times": {"this_property": ["The learned potential PET-OMat, first guess at the structure, which DFT may not use (8 atoms): 9 s on 4 vCPUs (AMD EPYC).", "The learned potential PET-OMat, screening and relaxations of candidate slabs, 3 runs (at most 128 atoms): from 53 s (1 face) to 3.3 min (13 faces) on 16 vCPUs (Intel Xeon), summing to 5.1 min.", "r²SCAN relaxation in a fixed cell, 8 runs (cell with vacuum): from 41 s (24 atoms, 9 k-points, 3 steps) to 19 min (64 atoms, 12 k-points, 7 steps) on 16 vCPUs (AMD EPYC), summing to 52 min.", "r²SCAN single point, 9 runs: from 9 s (8 atoms, 54 k-points) to 3.5 min (8 atoms, 1,040 k-points) on 4 vCPUs (Intel Xeon), summing to 8.4 min.", "r²SCAN single point, 18 runs: from 34 s (32 atoms, 12 k-points, cell with vacuum) to 17 min (64 atoms, 49 k-points, cell with vacuum) on 16 vCPUs, summing to 48 min.", "r²SCAN single point with band energies, 4 runs (cell with vacuum): from 86 s (40 atoms, 9 k-points, bands at 20 k-points) to 8.9 min (64 atoms, 15 k-points, bands at 17 k-points) on 16 vCPUs (AMD EPYC), summing to 24 min.", "r²SCAN single point with band energies (8 atoms, 75 k-points, bands at 1 k-point): 8 s on 4 vCPUs (Intel Xeon).", "HSE06 single point with band energies (8 atoms, 75 k-points, bands at 4 k-points): 95 s on 16 vCPUs (Intel Xeon).", "HSE06 single point, 3 runs (cell with vacuum): from 6.4 min (24 atoms, 4 k-points) to 62 min (48 atoms, 6 k-points) on 16 vCPUs, summing to 1.8 h.", "Together these used 65 vCPU-hours.", "These runs were for 6 cuts of its faces together."]}}